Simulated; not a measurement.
{"formula": "C26H18Mn4N20O10", "space_group": "P-1", "property": "electric field gradients and quadrupole couplings", "method": {"name": "r²SCAN+rVV10", "program": "dft", "known_error": "In our tests on 74 crystals, none a known magnet or with a U, 83 quadrupole couplings lay typically 10% from the measured ones, but small ones can be far off, and in four salts with nearly degenerate d orbitals Fe's Mössbauer splittings were mostly 1.6 to 3 times too large."}, "notes": ["The gradients are for atoms at rest. Vzz is the tensor's principal value of largest size. A coupling is the size of eQVzz/h, for the isotope's tabulated quadrupole moment Q (Stone, IAEA, INDC(NDS)-0833, 2021). A site's number counts its element's sites in the structure's order.", "Our tests had no ²H, and no ¹⁴N in a molecule. Where water or a CH₃, NH₃ or NH₄ group turns, a measured coupling is an average, and can be far smaller.", "The remaining notes are on the crystal's structure and ground state.", "r²SCAN makes azides too stable beside N₂. So an azide can seem stable though the real one would release energy by giving off N₂.", "Without a U, r²SCAN+rVV10 can turn an insulating salt or complex with moments into a metal.", "r²SCAN+rVV10 can give a metal moments that are too large, or that the real one lacks, and can choose the wrong order."], "caution": "Some of these results are doubtful; see the notes after them.", "values": {"sites": {"Mn1": {"Vzz_1e21_V_per_m2": -2.35, "asymmetry": 0.43, "Vzz_axis": "towards a neighbouring O", "isotope": "55Mn", "quadrupole_coupling_size_MHz": 18.8, "highest_NQR_line_MHz": 5.45}, "Mn2": {"Vzz_1e21_V_per_m2": 1.7, "asymmetry": 0.39, "Vzz_axis": "at 71° to its shortest bond (to O)", "isotope": "55Mn", "quadrupole_coupling_size_MHz": 13.6, "highest_NQR_line_MHz": 3.96}, "Mn3": {"Vzz_1e21_V_per_m2": -2.41, "asymmetry": 0.89, "isotope": "55Mn", "quadrupole_coupling_size_MHz": 19.3, "highest_NQR_line_MHz": 5.18}, "C1": {"Vzz_1e21_V_per_m2": 2.94, "asymmetry": 0.2}, "C2": {"Vzz_1e21_V_per_m2": 3.1, "asymmetry": 0.26}, "C3": {"Vzz_1e21_V_per_m2": 3.57, "asymmetry": 0.4}, "C4": {"Vzz_1e21_V_per_m2": -3.49, "asymmetry": 0.48}, "C5": {"Vzz_1e21_V_per_m2": 2.96, "asymmetry": 0.13}, "C6": {"Vzz_1e21_V_per_m2": 3.79, "asymmetry": 0.09}, "C7": {"Vzz_1e21_V_per_m2": 2.53, "asymmetry": 0.37}, "C8": {"Vzz_1e21_V_per_m2": -3.73, "asymmetry": 0.41}, "C9": {"Vzz_1e21_V_per_m2": 3.57, "asymmetry": 0.33}, "C10": {"Vzz_1e21_V_per_m2": 2.49, "asymmetry": 0.3}, "C11": {"Vzz_1e21_V_per_m2": 3.41, "asymmetry": 0.28}, "C12": {"Vzz_1e21_V_per_m2": -3.01, "asymmetry": 0.63}, "C13": {"Vzz_1e21_V_per_m2": 3.23, "asymmetry": 0.28}, "O1": {"Vzz_1e21_V_per_m2": -13.3, "asymmetry": 0.55, "isotope": "17O", "quadrupole_coupling_size_MHz": 8.24, "highest_NQR_line_MHz": 2.35}, "O2": {"Vzz_1e21_V_per_m2": -12.0, "asymmetry": 0.8, "isotope": "17O", "quadrupole_coupling_size_MHz": 7.42, "highest_NQR_line_MHz": 2.03}, "O3": {"Vzz_1e21_V_per_m2": -12.3, "asymmetry": 0.65, "isotope": "17O", "quadrupole_coupling_size_MHz": 7.6, "highest_NQR_line_MHz": 2.13}, "O4": {"Vzz_1e21_V_per_m2": -13.7, "asymmetry": 0.8, "isotope": "17O", "quadrupole_coupling_size_MHz": 8.45, "highest_NQR_line_MHz": 2.31}, "O5": {"Vzz_1e21_V_per_m2": -13.6, "asymmetry": 0.58, "isotope": "17O", "quadrupole_coupling_size_MHz": 8.44, "highest_NQR_line_MHz": 2.39}, "N1": {"Vzz_1e21_V_per_m2": 3.1, "asymmetry": 0.67, "isotope": "14N", "quadrupole_coupling_size_MHz": 1.53, "highest_NQR_line_MHz": 1.41}, "N2": {"Vzz_1e21_V_per_m2": 6.55, "asymmetry": 0.21, "isotope": "14N", "quadrupole_coupling_size_MHz": 3.24, "highest_NQR_line_MHz": 2.6}, "N3": {"Vzz_1e21_V_per_m2": -0.73, "asymmetry": 0.23, "isotope": "14N", "quadrupole_coupling_size_MHz": 0.36, "highest_NQR_line_MHz": 0.291}, "N4": {"Vzz_1e21_V_per_m2": -0.9, "asymmetry": 0.19, "isotope": "14N", "quadrupole_coupling_size_MHz": 0.444, "highest_NQR_line_MHz": 0.354}, "N5": {"Vzz_1e21_V_per_m2": 4.91, "asymmetry": 0.24, "isotope": "14N", "quadrupole_coupling_size_MHz": 2.42, "highest_NQR_line_MHz": 1.96}, "N6": {"Vzz_1e21_V_per_m2": 5.63, "asymmetry": 0.06, "isotope": "14N", "quadrupole_coupling_size_MHz": 2.78, "highest_NQR_line_MHz": 2.13}, "N7": {"Vzz_1e21_V_per_m2": -1.02, "asymmetry": 0.31, "isotope": "14N", "quadrupole_coupling_size_MHz": 0.506, "highest_NQR_line_MHz": 0.418}, "N8": {"Vzz_1e21_V_per_m2": -1.91, "asymmetry": 0.34, "isotope": "14N", "quadrupole_coupling_size_MHz": 0.945, "highest_NQR_line_MHz": 0.789}, "N9": {"Vzz_1e21_V_per_m2": -2.96, "asymmetry": 0.27, "isotope": "14N", "quadrupole_coupling_size_MHz": 1.46, "highest_NQR_line_MHz": 1.2}, "N10": {"Vzz_1e21_V_per_m2": 3.28, "asymmetry": 0.4, "isotope": "14N", "quadrupole_coupling_size_MHz": 1.62, "highest_NQR_line_MHz": 1.38}, "H1": {"Vzz_1e21_V_per_m2": 2.81, "asymmetry": 0.08, "isotope": "2H", "quadrupole_coupling_size_MHz": 0.194, "highest_NQR_line_MHz": 0.149}, "H2": {"Vzz_1e21_V_per_m2": 2.72, "asymmetry": 0.1, "isotope": "2H", "quadrupole_coupling_size_MHz": 0.188, "highest_NQR_line_MHz": 0.146}, "H3": {"Vzz_1e21_V_per_m2": 2.87, "asymmetry": 0.0, "isotope": "2H", "quadrupole_coupling_size_MHz": 0.198, "highest_NQR_line_MHz": 0.149}, "H4": {"Vzz_1e21_V_per_m2": 2.8, "asymmetry": 0.08, "isotope": "2H", "quadrupole_coupling_size_MHz": 0.193, "highest_NQR_line_MHz": 0.149}, "H5": {"Vzz_1e21_V_per_m2": 2.86, "asymmetry": 0.06, "isotope": "2H", "quadrupole_coupling_size_MHz": 0.198, "highest_NQR_line_MHz": 0.151}, "H6": {"Vzz_1e21_V_per_m2": 3.36, "asymmetry": 0.13, "isotope": "2H", "quadrupole_coupling_size_MHz": 0.232, "highest_NQR_line_MHz": 0.182}, "H7": {"Vzz_1e21_V_per_m2": 2.83, "asymmetry": 0.07, "isotope": "2H", "quadrupole_coupling_size_MHz": 0.196, "highest_NQR_line_MHz": 0.15}, "H8": {"Vzz_1e21_V_per_m2": 2.65, "asymmetry": 0.1, "isotope": "2H", "quadrupole_coupling_size_MHz": 0.183, "highest_NQR_line_MHz": 0.142}, "H9": {"Vzz_1e21_V_per_m2": 3.83, "asymmetry": 0.11, "isotope": "2H", "quadrupole_coupling_size_MHz": 0.264, "highest_NQR_line_MHz": 0.205}}}, "structure": {"cell": {"a": 8.005, "b": 10.018, "c": 10.733, "alpha": 102.69, "beta": 97.82, "gamma": 104.32}, "sites": [["Mn", "1a", 0, 0, 0], ["Mn", "1e", 0.5, 0.5, 0], ["Mn", "2i", 0.1559, 0.6728, 0.8654], ["C", "2i", 0.0328, 0.8218, 0.421], ["C", "2i", 0.0643, 0.9601, 0.5021], ["C", "2i", 0.1171, 0.2134, 0.2719], ["C", "2i", 0.1563, 0.7488, 0.4279], ["C", "2i", 0.2285, 0.0183, 0.5879], ["C", "2i", 0.2655, 0.3731, 0.4953], ["C", "2i", 0.2701, 0.2723, 0.3849], ["C", "2i", 0.35, 0.944, 0.5888], ["C", "2i", 0.3849, 0.5144, 0.7269], ["C", "2i", 0.4002, 0.4146, 0.6053], ["C", "2i", 0.4138, 0.2182, 0.3816], ["C", "2i", 0.4527, 0.7411, 0.5085], ["C", "2i", 0.4589, 0.6436, 0.3958], ["O", "2i", -0.0129, 0.2619, 0.2764], ["O", "2i", 0.1293, 0.1131, 0.1819], ["O", "2i", 0.2406, 0.5444, 0.7234], ["O", "2i", 0.3914, 0.8489, 0.8722], ["O", "2i", 0.4879, 0.4411, 0.1764], ["N", "2i", 0.0894, 0.4974, 0.1525], ["N", "2i", 0.0947, 0.8229, 0.0295], ["N", "2i", 0.1794, 0.5375, 0.0841], ["N", "2i", 0.1987, 0.8461, 0.1294], ["N", "2i", 0.2615, 0.083, 0.9421], ["N", "2i", 0.2737, 0.5819, 0.0171], ["N", "2i", 0.2904, 0.1905, 0.9096], ["N", "2i", 0.2991, 0.8647, 0.2234], ["N", "2i", 0.3152, 0.8097, 0.5099], ["N", "2i", 0.3175, 0.296, 0.8769], ["H", "2i", 0.0879, 0.2324, 0.6503], ["H", "2i", 0.1321, 0.6417, 0.3674], ["H", "2i", 0.1548, 0.4167, 0.4974], ["H", "2i", 0.267, 0.1248, 0.6529], ["H", "2i", 0.3597, 0.6144, 0.3078], ["H", "2i", 0.361, 0.9393, 0.8946], ["H", "2i", 0.4175, 0.1448, 0.2926], ["H", "2i", 0.4794, 0.9909, 0.6499], ["H", "2i", 0.5083, 0.8644, 0.923]], "relaxed_in": "r²SCAN+rVV10", "starting_structure": "a measured one from the Crystallography Open Database"}, "ground_state": {"method": "r²SCAN+rVV10", "program": "dft", "energy_above_hull_meV_per_atom": 299, "magnetic_order": "ferrimagnetic", "kind_of_order_is_decided_in_this_method": false}, "notes_on_the_results": {"notes": ["By Löwdin's projections, Mn1's d orbitals hold 5.15 electrons, and dxy + dx²−y² − (dxz + dyz)/2 − dz² is +0.08, with z along the axis of Vzz; Mn2's d orbitals hold 5.21 electrons, and dxy + dx²−y² − (dxz + dyz)/2 − dz² is +0.01, with z along the axis of Vzz; Mn3's d orbitals hold 5.21 electrons, and dxy + dx²−y² − (dxz + dyz)/2 − dz² is −0.01, with z along the axis of Vzz. These counts move charge from anions to cations, so they compare only between sites with like neighbours, and to about 0.03 electron. A positive imbalance makes Vzz more positive, but uneven p orbitals, which aren't counted, often outweigh it.", "At C1, C2, C3, C4, C5, C6, C7, C8, C9, C10, C11, C12, C13, O1, O2, O3, O4, O5, N1, N2, N3, N4, N5, N6, N7, N8, N9, N10, H1, H2, H3, H4, H5, H6, H7, H8 and H9, a coarser mesh of k-points may change the gradient by up to a quarter, or by 0.04 × 10²¹ V/m² where it is small.", "The gradients are those of the magnetic state, whose order, uneven filling of the orbitals or slight distortion can give a site a gradient or an asymmetry that the structure's symmetry forbids. Where it makes a site's atoms differ, the largest is given. Vzz runs from ±2.10 to 2.41 at Mn3, from −0.73 to −0.62 at N3 and from −1.91 to −1.76 at N8. An NQR line leaves out the hyperfine field of that order, which would split it.", "Where the asymmetry is near 1, Vzz's sign and axis say little.", "The remaining notes are on the crystal's structure and ground state.", "The magnetic order is undecided, since the lowest states are too close to rank with confidence.", "The ground state's Fermi level lies about 0.7 eV above a gap of about 0.7 eV, with 8 electrons between them for every 78 atoms, and about 0.3 eV below a gap of about 1.1 eV, with 2 holes between them for every 78 atoms."]}, "run_times": {"this_property": ["r²SCAN+rVV10 single point with electric field gradients, 2 runs (78 atoms, spin-polarised): 10 min (80 k-points) and 31 min (140 k-points) on 16 vCPUs.", "r²SCAN+rVV10 single point (78 atoms, 120 k-points, spin-polarised): 31 min on 16 vCPUs (Intel Xeon).", "Together these used 19 vCPU-hours."]}}